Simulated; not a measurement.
{"material": "amorphous Al₂O₃", "defect": "interstitial Li", "method": "These results are calculated by density functional theory, in the hybrid HSE06 unless a key names another functional. The film is modelled by 6 periodic cells, with no surface, which were chosen from 8 for a low energy and a wide gap. First the learned potential PET-MAD-S 1.6 quenched them from the melt at about 60 K/ps, with springs to keep hot anions from pairing. r²SCAN then aged each by keeping whichever of over 100 local disturbances lowered it, and r²SCAN+rVV10 relaxed it to zero stress. Plain r²SCAN then relaxed its atoms once more. Each site is a random hollow of a cell. The film only relaxes about the defect, and isn't melted or annealed with it, so an impurity that was there during growth may be bonded otherwise. The search can move the defect by a bond or more, and to another place at each charge. Our plane-wave PAW DFT code relaxed each charge at fixed volume and spin, first in r²SCAN (500 eV) from distorted starts and from the neighbouring charges' structures, and then in HSE06 (450 eV) from the best of those, at the k-point (¼, ¼, ¼), with Γ too for the band edges. Spin–orbit coupling and zero-point motion are left out. Charged cells have Kumagai and Oba's correction, and vertical levels that of Gake et al., both in our own code, with the film's dielectric constants from perturbation theory in r²SCAN, at Γ in one to three of its cells.", "known_error": "In our tests, mostly on vacancies, H and main-group guests in oxides and nitrides, a site's thermodynamic level in HSE06 moved by 0.05 eV in VASP at the same structures (root mean square), by 0.2 in a cell four times as large, and by 0.2 with 60% more starts, which moved a mean of six sites by 0.1. Most hardly moved, and a few by 1 eV or more. Those starts moved HSE06's vertical levels by 0.4 eV, and formation energies in both HSE06 and r²SCAN by 0.2, apart from two sites in Si₃N₄. Where we compared them, HSE06's gaps of such cells lay from about 1.5 eV under measured ones (SiO₂ and AlN) to about 1 over (Nb₂O₅), so whether a level near an edge is in a real film's gap isn't settled.", "check_against_measurements": "In HSE06, eleven vertical levels in amorphous oxides were 0.9 eV from measured absorption, photoemission and detrapping energies (root mean square), which misses our bar of 0.6, though an absorption also has the attraction that these leave out. The error in a change was 1.2 eV, against 2.1 for predicting none. HSE06's thermodynamic levels in two silicate glasses failed against redox potentials in melts: under 80% of pairs were in order, and changes were worse than predicting none. A melt compensates each charge and these cells don't, and the errors follow the defect's charge, by about 1 eV for each unit.", "definitions": "A level is the Fermi level at which two relaxed charges are equal in energy, whatever barrier lies between them. A vertical level keeps the atoms of its first charge, and has no attraction between electron and hole. Each method's edges are its own highest filled and lowest empty levels of the same cell with nothing added. They can be tail states, and they and the film's own traps can lie on the miscoordinated atoms that a fast quench leaves. U is the level at which a charge gains an electron less that at which it loses one. It is given only at sites where every carrier is on or beside the defect, and the spin on the Li changes in both steps with no bond between anions made or broken, so its mean needn't be the difference of the mean levels. A carrier counts as spread if under about half of it lies in a sphere of 15 atoms' volume. So small a cell can't hold a shallow, hydrogen-like state. A state with no unpaired electron is spin-restricted. Each method has its own state of each charge, which is the lowest that it found, except that one with a spread carrier has to be 0.7 eV lower to count, and one with a carrier trapped elsewhere 0.5 eV. Charges that weren't tried can be lower, as the film itself can trap further carriers. A bond is any contact within 0.45 Å of the covalent radii's sum that no third atom bridges at over 80°. Formation energies have the Fermi level at the method's own valence edge, and exchange atoms with bcc Li. They leave out what the glass itself gained, where undoing the defect shows a gain. If the Li held all the change, its formal valence would be the charge. An atom's spin or share is that in its Voronoi cell.", "charges_tried": ["+1", "0"], "site": "2 of 6", "place_angstrom": [1.15, 1.43, 7.16], "the_host_cells_atoms_by_number_of_bonds_in_r2scan": {"Al": {"4": 15, "5": 23, "6": 6}, "O": {"3": 53, "4": 13}}, "structure_before_relaxing_made_from_the_r2scan_host": {"lattice_angstrom": [[10.613, 0.201, -0.081], [0.205, 10.437, 0.081], [-0.082, 0.079, 10.507]], "positions_angstrom": {"Al1": [0.09, 1.56, 0.84], "Al2": [10.36, 4.73, 2.03], "Al3": [6.08, 9.12, 5.41], "Al4": [9.08, 7.19, 0.72], "Al5": [10.92, 10.19, 6.19], "Al6": [1.1, 4.56, 4.69], "Al7": [6.62, 8.23, 0.24], "Al8": [9.06, 8.56, 5.36], "Al9": [1.17, 6.33, 0.69], "Al10": [4.14, 3.89, 6.07], "Al11": [7.08, 5.2, 1.77], "Al12": [8.58, 2.74, 2.85], "Al13": [2.58, 0.48, 10.49], "Al14": [9.51, 4.34, 10.03], "Al15": [2.22, 7.5, 3.26], "Al16": [2.23, 0.08, 2.8], "Al17": [2.49, 2.92, 2.47], "Al18": [5.13, 1.25, 6.06], "Al19": [7.21, 7.86, 8.08], "Al20": [0.53, 5.56, 7.91], "Al21": [8.42, 10.6, 7.16], "Al22": [1.73, 3.21, 9.79], "Al23": [7.7, 0.56, 4.2], "Al24": [4.94, 3.39, 0.65], "Al25": [4.23, 6.46, 1.15], "Al26": [4.42, 6.78, 4.52], "Al27": [8.57, 10.39, 1.24], "Al28": [3.4, 0.84, 7.99], "Al29": [3.11, 9.39, 5.75], "Al30": [7.22, 7.48, 3.51], "Al31": [3.38, 5.25, 9.05], "Al32": [4.31, 8.61, 8.99], "Al33": [5.32, 0.55, 1.58], "Al34": [9.28, 2.84, 5.79], "Al35": [1.35, 7.0, 5.89], "Al36": [0.6, 8.96, 0.97], "Al37": [8.89, 1.88, 8.99], "Al38": [0.77, 8.59, 8.83], "Al39": [8.07, 4.79, 7.88], "Al40": [5.87, 0.5, 9.29], "Al41": [1.98, 2.05, 5.36], "Al42": [5.67, 2.74, 3.42], "Al43": [5.21, 6.2, 7.2], "Al44": [8.29, 5.3, 4.63], "O45": [8.32, 8.74, 7.01], "O46": [2.55, 9.13, 3.89], "O47": [5.61, 7.96, 4.1], "O48": [4.9, 7.86, 0.37], "O49": [7.68, 9.16, 4.2], "O50": [2.32, 1.61, 3.64], "O51": [1.3, 4.11, 2.92], "O52": [4.42, 4.56, 7.69], "O53": [2.65, 3.84, 5.13], "O54": [8.09, 3.51, 9.12], "O55": [4.93, 5.49, 5.53], "O56": [3.56, 0.18, 1.6], "O57": [6.92, 5.65, 3.52], "O58": [7.93, 7.68, 9.81], "O59": [6.89, 6.04, 7.9], "O60": [4.64, 10.19, 5.4], "O61": [0.76, 0.08, 1.77], "O62": [8.58, 7.0, 4.72], "O63": [9.1, 1.82, 7.19], "O64": [3.36, 1.94, 6.51], "O65": [9.35, 4.43, 3.54], "O66": [6.83, 9.94, 0.89], "O67": [7.57, 0.63, 8.7], "O68": [8.4, 4.39, 6.17], "O69": [5.33, 2.82, 5.15], "O70": [6.1, 9.01, 8.99], "O71": [10.71, 7.76, 10.08], "O72": [4.14, 6.87, 8.51], "O73": [3.13, 7.54, 5.64], "O74": [3.75, 6.57, 2.88], "O75": [10.49, 2.8, 9.6], "O76": [10.85, 8.54, 5.49], "O77": [1.85, 2.16, 0.93], "O78": [9.48, 8.92, 1.32], "O79": [8.15, 2.31, 4.53], "O80": [1.4, 6.33, 4.22], "O81": [1.78, 4.55, 8.55], "O82": [2.77, 6.14, 10.64], "O83": [0.5, 5.4, 6.19], "O84": [0.35, 2.83, 5.37], "O85": [1.73, 7.82, 1.67], "O86": [5.88, 7.9, 6.69], "O87": [1.59, 0.27, 5.76], "O88": [7.36, 7.29, 1.71], "O89": [10.36, 6.49, 1.81], "O90": [0.6, 4.6, 0.35], "O91": [8.48, 0.91, 2.59], "O92": [5.16, 1.19, 7.84], "O93": [9.6, 5.42, 8.55], "O94": [9.32, 0.88, 0.03], "O95": [9.36, 10.47, 5.44], "O96": [4.26, 3.12, 2.33], "O97": [1.21, 7.22, 7.77], "O98": [6.96, 3.41, 2.33], "O99": [9.81, 3.02, 1.61], "O100": [6.74, 0.37, 5.86], "O101": [2.28, 1.61, 9.1], "O102": [5.49, 5.13, 0.93], "O103": [5.94, 1.0, 3.18], "O104": [5.6, 1.76, 0.26], "O105": [8.56, 5.19, 0.74], "O106": [3.3, 9.5, 7.62], "O107": [3.5, 3.78, 10.14], "O108": [4.25, 10.33, 9.73], "O109": [1.6, 9.6, 10.1], "O110": [10.49, 9.99, 7.86], "Li111": [1.15, 1.43, 7.16]}}, "gap_in_hse06_ev": 5.55, "gap_in_r2scan_ev": 4.45, "levels": [{"charges": "+1/0", "above_valence_edge_in_hse06_ev": 4.99, "below_conduction_edge_in_hse06_ev": 0.56, "above_valence_edge_in_r2scan_ev": 4.09, "notes_on_hse06": ["Here a carrier lies mainly on the film's atoms beyond the defect's first neighbours at charge 0, in a trap that the film has anyway or that the defect made."]}], "states_in_hse06": [{"charge": "+1", "unpaired_electrons": 0, "lowest_of_the_charges_tried_at_fermi_levels": "below 4.99 eV", "formation_energy_in_r2scan_ev": -4.05, "correction_included_in_hse06_ev": 0.29, "bonds_of_the_added_Li": "O at 1.89, O at 1.91, O at 2.03, O at 2.25 Å", "unpaired_electrons_tried_in_either_method": [0], "starts": {"HSE06": 1, "r²SCAN": 7}, "largest_force_ev_per_angstrom": 0.017, "relaxed_positions_of_atoms_that_moved_over_0.15_angstrom": {"Al37": [8.72, 1.93, 9.05], "O110": [10.71, 10.06, 7.83], "Li111": [0.51, 1.16, 8.33]}}, {"charge": "0", "unpaired_electrons": 1, "carriers": "some trapped elsewhere in the film", "lowest_of_the_charges_tried_at_fermi_levels": "above 4.99 eV", "formation_energy_in_r2scan_ev": 0.04, "bonds_of_the_added_Li": "O at 1.84, O at 1.88, O at 2.00, O at 2.06 Å", "atoms_with_most_spin": [{"atom": "Al38", "spin": 0.31, "from_the_added_atom_angstrom": 2.8, "bonds": "O at 1.78, O at 1.82, O at 1.83, O at 2.07 Å"}, {"atom": "Al32", "spin": 0.3, "from_the_added_atom_angstrom": 4.3, "bonds": "O at 1.83, O at 1.94, O at 1.94, O at 2.02, O at 2.07 Å"}], "unpaired_electrons_tried_in_either_method": [1], "starts": {"HSE06": 2, "r²SCAN": 12}, "largest_force_ev_per_angstrom": 0.035, "relaxed_positions_of_atoms_that_moved_over_0.15_angstrom": {"Al13": [2.61, 0.65, 10.54], "Al32": [4.12, 8.56, 9.11], "Al37": [8.7, 1.91, 9.06], "Al38": [1.23, 8.58, 8.82], "O61": [0.63, 0.09, 1.97], "O71": [10.9, 7.89, 10.03], "O109": [1.37, 10.09, 10.24], "O110": [10.88, 9.98, 7.84], "Li111": [0.6, 0.88, 8.69]}}]}